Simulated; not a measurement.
{"step": "CH2C(CH)OH* → CH2COH* + CH*", "face": "Ir(111)", "about": "Part of a network of reactions for the thermal atomic layer deposition of Ir on itself. The slab was cut from the crystal at rev-vdW-DF2's lattice (a = 3.859 Å), and is 11.1 Å thick, with its lowest 67% of atoms held. In rev-vdW-DF2's tests of this slab with Cl, CO and an adatom, a finer k-mesh than the energies' moved an energy of adsorption by up to 0.02 eV (1.0%), a wider cell (where the site was the same) by 0.05 eV (2.3%), and more held layers by 0.06 eV (2.9%), where the percentages are of those energies' mean size.", "method": "Plane-wave PAW DFT in our DFT code. rev-vdW-DF2 made the structures and vibrations, from starts that learned potentials proposed, and r²SCAN+rVV10, optB88-vdW and RPBE are single points on those structures. optB88-vdW is close kin to rev-vdW-DF2, so their agreement shows little, and RPBE has no dispersion, so it binds large fragments too weakly. A star marks what is adsorbed. Each fragment is alone in its cell on a clean face, where a film that grows is crowded and rough. Energies are electronic, with no zero-point energy unless they say so. The slab is Ir96, with its lowest 64 atoms held, in a cell of 1.03 nm² by 27.5 Å, with a dipole correction. Its k-mesh is 2×2 shifted for structures and 3×3 shifted for energies, which are extrapolated from a Gaussian smearing of 0.2 eV. Each energy had a search for lower electronic states. rev-vdW-DF2's also tested for a magnet, and the other methods have spin only where it found one. Wavenumbers are with the slab held still, so by the reduced mass the stretch of a bond to one of its atoms is too low, by up to about half where that atom is much the lighter. Reactants and products are each at their lowest found, and apart, from runs that aren't among those timed here. Atoms count as bonded within 1.22 times the sum of their covalent radii plus 0.1 Å, and hollows of different stacking aren't told apart.", "search": "The learned potential PET-MAD began 18 scans and 40 guesses with the bonds half made, and refined the lowest, which it also tried at 24 other places. Another learned potential climbed from 32 copies of the lowest tops. DFT tried 3 of the lowest paths, and a lower one may exist. Moves between sites and conformers are taken to be faster than the step. One calculator jumped between all these structures, which is the likely cause of any warning on its trajectory's energy.", "known_errors": ["Against 15 barriers of small molecules on Ru, Rh, Ir and NiAl, derived from measurements (three are those of functionals that match molecular beams, one of them RPBE), the mean absolute error was 0.41 eV (46% of the mean size) in rev-vdW-DF2, 0.50 (55%) in r²SCAN+rVV10, 0.35 (39%) in optB88-vdW and 0.16 (18%) in RPBE. On average rev-vdW-DF2 put the 7 from the gas 0.56 eV (77%) too low, the 5 splittings on the surface 0.29 eV (31%) too low and the 3 recombinations 0.28 eV (22%) too high. In rev-vdW-DF2, 29 differences between them of over 0.2 eV (0.87 on average) were 58% off, and 86% had the right sign. So rev-vdW-DF2 missed our pass mark (0.2 eV and 25%, with differences under 50% off and 85% right in sign). RPBE met it. Trends between faces are barely tested. No measured case had a halogen, a precursor or a large ligand, or was on Mo or a silicide.", "A random 162 steps were searched again on PET-MAD alone, about three times as hard and from another seed. In rev-vdW-DF2 its top was over 0.1 eV lower (about 14% of a typical barrier) in 24, and that much higher in 11. Only 10 of the lower ones were converged saddles that lead to the products, and those were at most 0.5 eV lower.", "As a test of the program alone, VASP made r²SCAN+rVV10 single points on the same structures for 1099 steps of smaller fragments without spin. Its barriers differed from our DFT code's by a mean 0.004 eV (0.6% of their mean size), and by at most 0.03."], "outcome": "The top is a saddle that was converged on DFT's forces, with a negative curvature along its mode. DFT relaxations from its two sides gave the structures before and after it. Those could stop at 0.05 eV/Å, so either may be a shelf and no true minimum.", "top_above_the_reactants_eV": {"rev-vdW-DF2": 0.53, "r²SCAN+rVV10": 0.55, "optB88-vdW": 0.58, "RPBE": 0.56, "range": "0.05 eV, 9% of their mean size (0.05 eV without RPBE)"}, "reaction_energy_eV": {"rev-vdW-DF2": -0.49, "r²SCAN+rVV10": -0.55, "optB88-vdW": -0.47, "RPBE": -0.52, "range": "0.08 eV, 16% of their mean size (0.08 eV without RPBE)", "signs": "agree"}, "rates": {"about": "By transition-state theory, at kT/h over the highest in free energy of the top and the two sides, with no tunnelling, diffusion or count of equivalent paths. Where two fragments meet, a constant is per site, and is to be multiplied by both coverages. The adsorbate's atoms vibrate harmonically on a rigid slab, with imaginary modes and those under 50 cm⁻¹ raised to that, which understates the entropy of what is loosely bound.", "°C": [200, 300, 400], "forward": {"rev-vdW-DF2_zero_point_change_to_the_top_eV": -0.07, "rev-vdW-DF2_prefactor_over_the_top_at_300_°C_per_s": "3.5e+12", "log10_rate_constant_per_s": {"rev-vdW-DF2": [7.5, 8.4, 9.1], "r²SCAN+rVV10": [7.4, 8.3, 9.0], "optB88-vdW": [7.1, 8.1, 8.8], "RPBE": [7.2, 8.2, 8.9], "range": [0.4, 0.3, 0.3], "range_without_RPBE": [0.4, 0.3, 0.3]}}, "backward": {"rev-vdW-DF2_zero_point_change_to_the_top_eV": -0.02, "rev-vdW-DF2_prefactor_over_the_top_at_300_°C_per_s": "2.5e+12", "log10_rate_constant_per_s": {"rev-vdW-DF2": [1.7, 3.6, 4.9], "r²SCAN+rVV10": [0.9, 2.9, 4.4], "optB88-vdW": [1.4, 3.4, 4.7], "RPBE": [1.0, 3.0, 4.4], "range": [0.8, 0.7, 0.5], "range_without_RPBE": [0.8, 0.7, 0.5]}}}, "in_rev-vdW-DF2": {"apart": {"CH2C(CH)OH*": "C to 2 Ir; C to 1 Ir (×2)", "CH2COH*": "C to 1 Ir (×2)", "CH*": "C to 3 Ir"}, "along_the_path": {"before": {"eV_against_the_top_on_the_structures_mesh": -0.54, "parting_C1–C3_Å": 1.44, "bonded": "C to 2 Ir; C to 1 Ir (×2)"}, "top": {"eV_against_the_top_on_the_structures_mesh": 0.0, "parting_C1–C3_Å": 1.85, "bonded": "C to 3 Ir; C to 1 Ir (×2)"}, "after": {"eV_against_the_top_on_the_structures_mesh": -0.91, "parting_C1–C3_Å": 2.99, "bonded": "C to 3 Ir; C to 2 Ir; C to 1 Ir"}}, "at_the_top": {"bonds_to_the_slab_Å": {"C1–Ir(s)": [2.01, 2.1, 2.17], "C3–Ir(s)": [2.0], "C4–Ir(s)": [2.13]}, "own_bonds_Å": {"C1–H2": 1.1, "C1–C3": 1.85, "C3–C4": 1.48, "C4–H5": 1.1, "C4–H6": 1.1, "C3–O7": 1.34, "O7–H8": 0.98}, "bader_charge_e": -0.3, "bader_charges_e": {"C1": -0.43, "H2": 0.12, "C3": 0.51, "C4": -0.1, "H5": 0.05, "H6": 0.05, "O7": -1.07, "H8": 0.57}, "work_function_eV": {"clean": 5.75, "with_it": 5.13}, "d_band_centre_of_the_bonded_atoms_when_clean_eV": -2.13, "largest_move_of_a_slab_atom_Å": 0.18, "wavenumbers_cm-1": "452i 136 166 220 323 399 445 490 550 589 636 643 665 910 986 1026 1035 1192 1313 1368 2954 2989 3012 3510", "structure_Å": "C1 0.00 0.00 1.42; H2 -0.16 -0.41 2.43; C3 1.14 1.32 2.04; C4 0.40 2.59 2.16; H5 0.99 3.32 2.73; H6 -0.60 2.48 2.61; O7 1.90 0.96 3.09; H8 2.52 0.25 2.81; Ir(s) -1.29 0.76 0.08; Ir(s) 0.15 -1.61 0.08; Ir(s) 1.58 0.78 0.16; Ir(s) 0.14 3.16 0.12"}}, "run_times": ["a search for a fragment's poses with the learned potential PET-MAD (104 atoms): 590 s on 16 vCPUs (AMD EPYC).", "a search for a step's saddles with the learned potential PET-MAD (104 atoms): 1,306 s on 16 vCPUs (AMD EPYC).", "rev-vdW-DF2 search for a saddle and its ends in our DFT code, with the learned potential PET-MAD choosing the steps, 2 runs (104 atoms): 1,034 to 1,256 s each on 16 vCPUs (AMD EPYC).", "rev-vdW-DF2 relaxation of a slab in our DFT code (96 atoms): 58 s on 16 vCPUs (AMD EPYC).", "rev-vdW-DF2 single point on a slab in our DFT code, with a search for lower electronic states, 3 runs (96 to 104 atoms): 30 to 708 s each on 16 vCPUs (AMD EPYC).", "r²SCAN+rVV10 single point on a slab in our DFT code, with a search for lower electronic states, 2 runs (96 to 104 atoms): 206 to 414 s each on 16 vCPUs (AMD EPYC).", "optB88-vdW single point on a slab in our DFT code, with a search for lower electronic states, 2 runs (96 to 104 atoms): 52 to 103 s each on 16 vCPUs (AMD EPYC).", "RPBE single point on a slab in our DFT code, with a search for lower electronic states, 2 runs (96 to 104 atoms): 39 to 108 s each on 16 vCPUs (AMD EPYC).", "searches for saddles and their ends with a learned potential, and not DFT (104 atoms): 15 s on one shared H100.", "rev-vdW-DF2 force constants of an adsorbate by finite differences in our DFT code, 2 runs (104 atoms): 890 to 958 s each on 16 vCPUs (AMD EPYC)."]}